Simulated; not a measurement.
{"formula": "LiAsF6", "space_group": "R-3", "property": "relaxed structure and formation energy", "method": {"name": "r²SCAN", "program": "dft", "known_error": "On oxides and halides in our tests, it missed measured formation enthalpies by 0.07 eV per atom and volumes by 1% on average. Its competing phases and elements may have used one too. Put on one zero, their energies agreed within 0.13 meV per atom in nine of ten, but about one magnetic run in fifty ended in another state."}, "notes": ["A learned potential took the relaxation's first steps, and DFT finished it. No distortion of lower symmetry was looked for, except any that an order of spins or orbitals brings, so the crystal may be unstable against one.", "The hull is built from a list of measured and predicted phases of these elements, in the same method. Most of those were relaxed by a learned potential and then loosely by DFT, which in a few left the potential's cell as it was.", "The formation energy is relative to bcc Li, black As (not its usual form) and F₂ molecules.", "The gap of a halide in r²SCAN is typically 25 to 35% too narrow, by our tests."], "values": {"formation_energy_eV_per_atom": -2.588, "energy_above_hull_meV_per_atom": 0, "cohesive_energy_eV_per_atom": 3.8, "band_gap_eV": 6.73, "gap_is_direct": true, "least_direct_gap_eV": 6.73, "density_g_per_cm3": 3.53, "volume_Å3_per_atom": 11.52, "magnetic_order": "none", "dimensions_of_bonding": 3, "is_polar": false, "nearest_neighbours_Å": {"As–F": 1.74, "Li–F": 2.02}, "neighbours": {"Li": "6 F at 2.02 Å [LiF₆ octahedron]", "As": "6 F at 1.74 Å [AsF₆ octahedron]", "F": "1 As at 1.74 Å and 1 Li at 2.02 Å"}, "lowest_mixture_of_other_formulas": [{"formula": "AsF5", "space_group": "P6_3/mmc", "share_of_atoms": 0.75, "formation_energy_eV_per_atom": -2.216, "structure_is_from": "the Materials Project"}, {"formula": "LiF", "space_group": "Fm-3m", "share_of_atoms": 0.25, "formation_energy_eV_per_atom": -3.171, "structure_is_from": "the Materials Project"}], "energy_above_that_mixture_meV_per_atom": -133}, "structure": {"cell": {"a": 4.943, "c": 13.069}, "sites": [["Li", "3a", 0, 0, 0], ["As", "3b", 0, 0, 0.5], ["F", "18f", 0.0289, 0.4009, 0.2435]], "relaxed_in": "r²SCAN", "before_relaxation": {"source": "a calculated one from the Materials Project", "space_group": "R-3", "cell": {"a": 4.886, "c": 12.972}, "sites": [["Li", "3a", 0, 0, 0], ["As", "3b", 0, 0, 0.5], ["F", "18f", 0.0265, 0.3942, 0.2442]]}}, "measured": ["The measured heat capacity is 20.31 J/(K·mol of atoms), at 298 K, by adiabatic calorimetry (Gavrichev et al., Inorganic Materials, 2003).", "The measured standard entropy is 21.68 J/(K·mol of atoms), at 298 K, by adiabatic calorimetry (Gavrichev et al., Inorganic Materials, 2003)."], "notes_on_the_results": {"notes": ["Through its 6 F, Li shares corners with 6 As. Through its 6 F, As shares corners with 6 Li.", "Another structure of this formula, one built by analogy with a form of NaAsF₆, in space group Fm-3m, lies 16 meV per atom above the crystal.", "The relaxed crystal is itself among the listed phases, one from the Materials Project, and the Materials Project or the COD lists a sample in its space group.", "No moments survive from a start with parallel spins.", "The band gap is direct, at Γ. The valence bands are as high at a point near k = (0.1, 0.08, 0.21), to within 0.01 eV. Here k is in the reciprocal axes of the conventional cell."]}, "run_times": {"relaxation_and_ground_state": ["r²SCAN single point, 2 runs (8 atoms): 6 s (100 k-points, spin-polarised) and 6 s (432 k-points) on 4 vCPUs (AMD EPYC).", "r²SCAN relaxation (8 atoms, 100 k-points, 6 steps): 6 s on 4 vCPUs (AMD EPYC).", "r²SCAN single point with band energies, 2 runs (8 atoms, 100 k-points): 4 s (bands at 40 k-points) and 7 s (bands at 145 k-points) on 4 vCPUs (AMD EPYC).", "Together these used 1.9 vCPU-minutes."]}}